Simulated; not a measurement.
{"formula": "TiF3", "space_group": "R-3c", "property": "relaxed structure and ground state", "method": {"name": "vdW-DF-cx", "program": "VASP 6.6.1", "in_general": "The crystal is relaxed with density functional theory in VASP, a plane-wave PAW code, using vdW-DF-cx, a nonlocal van der Waals functional, with spin. DFT starts from a learned potential's guess (PET-MAD or PET-OMat) where that lies near the starting structure, and from the starting structure too where the guess goes far. A few collinear magnetic orders are tried wherever a moment survives, and the relaxation keeps the starting symmetry unless such an order lowers it. All this is at 0 K, for perfectly ordered crystals, without zero-point energy, spin–orbit coupling or a Hubbard U. VASP gives the energies, forces and stresses, and our own optimiser moves the atoms and the cell, with the stress corrected for the finite cutoff.", "caveats": ["The ground state's runs didn't search the filling of the open d or f shell, so a state of lower energy, perhaps with a gap, may have been missed."]}, "structure": {"cell": {"a": 5.532, "c": 13.568}, "sites": [["Ti", "6b", 0, 0, 0], ["F", "18e", 0.4855, 0, 0.25]], "relaxed_in": "vdW-DF-cx", "starting_structure": "a measured one from the Crystallography Open Database", "before_relaxation": {"space_group": "R-3c", "cell": {"a": 5.434, "c": 13.642}, "sites": [["Ti", "6b", 0, 0, 0], ["F", "18e", 0.4397, 0, 0.25]]}}, "values": {"volume_Å3_per_atom": 14.98, "density_g_per_cm3": 2.91, "formation_energy_eV_per_atom": -3.379, "band_gap_eV": 0.0, "magnetic_order": "ferromagnetic", "net_spin_moment_μB_per_formula_unit": 1.0, "largest_atomic_spin_moment_μB": 0.72}, "measured": ["Measured at an unlisted temperature: a = 5.434 Å and c = 13.642 Å (Hoppe and Becker, Zeitschrift für anorganische und allgemeine Chemie 568, 126, 1989; COD 1540115). The relaxed volume is 3.1% larger. In the measured cell, the relaxed fractional coordinates put every atom within 0.25 Å of its measured place."], "notes_on_the_results": {"notes": ["Relaxed TiF₃: space group R-3c, 8 atoms in the primitive cell, 14.98 Å³ per atom, 2.91 g/cm³", "Neighbours: Ti has 6 F at 1.96 Å [TiF₆ octahedron]. F has 2 Ti at 1.96 Å (175° apart). The shortest Ti–Ti distance is 3.91 Å.", "DFT ends in this structure both from the starting structure and from a learned potential's guess.", "Formation energy: −3.379 eV per atom, from ω-Ti (space group P6/mmm; vdW-DF-cx puts this form 14 meV per atom lower than hcp Ti) and F₂ molecules.", "Magnetism: ferromagnetic, with a net moment of 1.00 μB per formula unit (μ₀M = 0.194 T). The pairs that F bridges at over 140° are Ti–F–Ti at 3.91 Å (175°). The moments within atomic spheres, whose radii are about 0.4 of each atom's shortest bond and so grow with it, are Ti 0.72 μB.", "This is the lowest state found from ten collinear starts. On the structure relaxed from parallel spins, rougher runs with fewer k-points give the states these energies in meV per Ti, by the share of Ti–Ti pairs that are opposed: parallel, 0; 1/6 at 3.91 Å, +27; 1/3 at 3.91 Å, +35; half at 3.91 Å, +41. With each relaxed and with the full k-points, the best other state of short period lies 33 meV per Ti higher. An order that turns over less often, as with two layers up and two down, or unevenly, as with one spin in four, lies closer to parallel spins, at +20 meV per Ti with the full k-points, but isn't counted as the best other state. The list leaves out further states, from +69 up.", "The Ti ions lie on a symmetry axis with their d level partly filled. Uniform strains that split it led to no clearly lower state, but no run started from a Jahn–Teller distortion that alternates from ion to ion. So vdW-DF-cx could have missed a gap that needs such a distortion, or an order of the orbitals or charges.", "Band gap (vdW-DF-cx): none, so it is a metal. The density of states at the Fermi level, averaged over about 0.1 eV, is 0.54 per eV per atom. Its spin polarisation is 100%, in favour of the majority spin. It is a half-metal: the minority spin has a gap of 5.93 eV, with the Fermi level 5.51 eV above the gap's lower edge."]}, "run_times": {"this_calculation": ["VASP, vdW-DF-cx single point, 11 runs (8 atoms, light settings): from 30 s to 1.8 min (both of those: 4×4×4 k-mesh, spin-polarised) on 16 vCPUs (AMD EPYC), summing to 11 min.", "VASP, vdW-DF-cx single point, 5 runs (spin-polarised, light settings): from 76 s (16 atoms, 64 k-points) to 4.2 min (32 atoms, 32 k-points) on 32 vCPUs (AMD EPYC), summing to 12 min.", "The learned potential PET-OMat, finite-difference Hessian to precondition DFT's relaxation, 10 runs: from 8 s (8 atoms) to 14 s (32 atoms) on 4 vCPUs, summing to 1.8 min.", "VASP, vdW-DF-cx relaxation, 7 runs (8 atoms): from 2.2 min (4×4×4 k-mesh, spin-polarised, 3 steps) to 14 min (6×6×6 k-mesh, spin-polarised, 11 steps) on 16 vCPUs (AMD EPYC), summing to 43 min.", "VASP, vdW-DF-cx relaxation, 4 runs (spin-polarised): from 31 min (16 atoms, 200 k-points, 7 steps) to 52 min (32 atoms, 128 k-points, 3 steps) on 32 vCPUs (AMD EPYC), summing to 2.5 h.", "VASP, vdW-DF-cx single point with band energies (8 atoms, 8×8×8 k-mesh, bands at 114 k-points, spin-polarised): 2.8 min on 16 vCPUs (Intel Xeon).", "Together these used 102 vCPU-hours."]}}